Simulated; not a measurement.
{"formula": "Ni2V2O7", "space_group": "C2/m", "property": "infrared spectrum", "method": {"name": "r²SCAN+U (U = 2.4 eV on Ni and 1 eV on V), from the harmonic vibrations at Γ and the Born charges, with those charges from Berry phases, and with the electronic permittivity in HSE06", "program": "dft", "known_error": "In our tests of r²SCAN on 200 measured infrared and Raman lines of 41 crystals, half of the frequencies were within 1.6% and nine in ten within 7%, soft ones worst, but no intensity was compared with a measurement; none of those tests was on a magnet."}, "notes": ["In our tests HSE06's electronic permittivity was 5% below the measured one in MnO, and 7 to 25% below PBEsol+U's in four oxides.", "By symmetry, the optical modes are 8Ag + 7Bg, seen in Raman spectra alone; and 6Au + 9Bu, seen in infrared spectra alone.", "Only a few kinds of bond are examined in naming a mode's motion, so it may also stretch others.", "The lines are at their harmonic, transverse frequencies. Stability away from Γ wasn't calculated. Intensities are areas, averaged over directions and for a mole of the formula as it's written. A relative one has the largest as 100, and is null where symmetry forbids the line. Brackets give the direction of the field that is absorbed. Only the main shares of the kinetic energy are given.", "The remaining notes are on the crystal's structure and ground state.", "In our tests on oxides of divalent Mn or Ni, the gap in r²SCAN with a U was mostly too narrow, by up to 1.8 eV.", "r²SCAN+U can choose the wrong magnetic order, or give one to a crystal that really has none."], "caution": "Some of these results are doubtful; see the notes after them.", "structure": {"cell": {"a": 6.245, "b": 8.577, "c": 4.94, "beta": 101.1}, "sites": [["Ni", "4g", 0, 0.317, 0], ["V", "4i", 0.249, 0, 0.3936], ["O", "2c", 0, 0, 0.5], ["O", "4i", 0.4181, 0, 0.7247], ["O", "8j", 0.2311, 0.1675, 0.2061]], "relaxed_in": "r²SCAN+U (U = 2.4 eV on Ni and 1 eV on V)", "starting_structure": "a calculated one from the Open Quantum Materials Database"}, "values": {"infrared_active_lines": 15, "strongest_line_cm-1": 743, "its_intensity_km_per_mol": 3652, "total_intensity_km_per_mol": 15567, "highest_polar_longitudinal_frequency_cm-1": 1045, "lines": [{"frequency_cm-1": 90, "symmetry": "Bu (⊥ b)", "relative_intensity": 38, "raman_active": false, "kinetic_energy": "O 56%, V 40%", "motion": "bends V₂O₇ groups"}, {"frequency_cm-1": 121, "symmetry": "Au (∥ b)", "relative_intensity": 2, "raman_active": false, "kinetic_energy": "O 86%", "motion": "bends V₂O₇ groups"}, {"frequency_cm-1": 128, "symmetry": "Bg", "relative_intensity": null, "raman_active": true, "kinetic_energy": "O 70%, V 24%", "motion": "turns V₂O₇ groups"}, {"frequency_cm-1": 170, "symmetry": "Bu (⊥ b)", "relative_intensity": 3, "raman_active": false, "kinetic_energy": "O 54%, Ni 29%, V 17%"}, {"frequency_cm-1": 171, "symmetry": "Bg", "relative_intensity": null, "raman_active": true, "kinetic_energy": "Ni 97%"}, {"frequency_cm-1": 181, "symmetry": "Bg", "relative_intensity": null, "raman_active": true, "kinetic_energy": "Ni 85%"}, {"frequency_cm-1": 188, "symmetry": "Ag", "relative_intensity": null, "raman_active": true, "kinetic_energy": "Ni 66%, O 22%"}, {"frequency_cm-1": 200, "symmetry": "Au (∥ b)", "relative_intensity": 0, "raman_active": false, "kinetic_energy": "O 92%", "motion": "bends V₂O₇ groups"}, {"frequency_cm-1": 204, "symmetry": "Bu (⊥ b)", "relative_intensity": 34, "raman_active": false, "kinetic_energy": "Ni 58%, O 37%", "motion": "stretches Ni–O"}, {"frequency_cm-1": 261, "symmetry": "Ag", "relative_intensity": null, "raman_active": true, "kinetic_energy": "O 63%, Ni 29%", "motion": "stretches Ni–O"}, {"frequency_cm-1": 270, "symmetry": "Au (∥ b)", "relative_intensity": 7, "raman_active": false, "kinetic_energy": "Ni 46%, O 36%, V 18%", "motion": "stretches Ni–O"}, {"frequency_cm-1": 295, "symmetry": "Bu (⊥ b)", "relative_intensity": 17, "raman_active": false, "kinetic_energy": "O 63%, Ni 32%"}, {"frequency_cm-1": 298, "symmetry": "Bg", "relative_intensity": null, "raman_active": true, "kinetic_energy": "O 97%", "motion": "bends V₂O₇ groups"}, {"frequency_cm-1": 300, "symmetry": "Ag", "relative_intensity": null, "raman_active": true, "kinetic_energy": "O 77%, V 21%", "motion": "bends V₂O₇ groups"}, {"frequency_cm-1": 307, "symmetry": "Bu (⊥ b)", "relative_intensity": 10, "raman_active": false, "kinetic_energy": "O 77%, V 19%", "motion": "bends V₂O₇ groups"}, {"frequency_cm-1": 338, "symmetry": "Bg", "relative_intensity": null, "raman_active": true, "kinetic_energy": "O 48%, V 43%", "motion": "turns V₂O₇ groups"}, {"frequency_cm-1": 356, "symmetry": "Ag", "relative_intensity": null, "raman_active": true, "kinetic_energy": "O 70%, V 29%", "motion": "bends V₂O₇ groups"}, {"frequency_cm-1": 365, "symmetry": "Au (∥ b)", "relative_intensity": 0, "raman_active": false, "kinetic_energy": "O 92%", "motion": "bends V₂O₇ groups"}, {"frequency_cm-1": 384, "symmetry": "Ag", "relative_intensity": null, "raman_active": true, "kinetic_energy": "O 60%, V 38%", "motion": "bends V₂O₇ groups"}, {"frequency_cm-1": 403, "symmetry": "Bg", "relative_intensity": null, "raman_active": true, "kinetic_energy": "O 97%", "motion": "bends V₂O₇ groups"}, {"frequency_cm-1": 406, "symmetry": "Bu (⊥ b)", "relative_intensity": 3, "raman_active": false, "kinetic_energy": "O 93%", "motion": "bends V₂O₇ groups"}, {"frequency_cm-1": 490, "symmetry": "Ag", "relative_intensity": null, "raman_active": true, "kinetic_energy": "V 60%, O 40%", "motion": "stretches V–O symmetrically"}, {"frequency_cm-1": 492, "symmetry": "Au (∥ b)", "relative_intensity": 2, "raman_active": false, "kinetic_energy": "O 94%", "motion": "bends V₂O₇ groups"}, {"frequency_cm-1": 618, "symmetry": "Bu (⊥ b)", "relative_intensity": 83, "raman_active": false, "kinetic_energy": "O 91%", "motion": "stretches V–O"}, {"frequency_cm-1": 743, "symmetry": "Bu (⊥ b)", "relative_intensity": 100, "raman_active": false, "kinetic_energy": "O 62%, V 37%", "motion": "stretches V–O antisymmetrically"}, {"frequency_cm-1": 748, "symmetry": "Ag", "relative_intensity": null, "raman_active": true, "kinetic_energy": "O 77%, V 23%", "motion": "stretches V–O antisymmetrically"}, {"frequency_cm-1": 774, "symmetry": "Au (∥ b)", "relative_intensity": 89, "raman_active": false, "kinetic_energy": "O 66%, V 34%", "motion": "stretches V–O antisymmetrically"}, {"frequency_cm-1": 860, "symmetry": "Bg", "relative_intensity": null, "raman_active": true, "kinetic_energy": "O 71%, V 29%", "motion": "stretches V–O antisymmetrically"}, {"frequency_cm-1": 875, "symmetry": "Ag", "relative_intensity": null, "raman_active": true, "kinetic_energy": "O 91%", "motion": "stretches V–O"}, {"frequency_cm-1": 923, "symmetry": "Bu (⊥ b)", "relative_intensity": 36, "raman_active": false, "kinetic_energy": "O 99%", "motion": "stretches V–O"}]}, "ground_state": {"method": "r²SCAN+U", "program": "dft", "energy_above_hull_meV_per_atom": 51, "magnetic_order": "antiferromagnetic"}, "notes_on_the_results": {"notes": ["The second strongest line, at 774 cm⁻¹, is 89% as strong as the strongest, so a small error could make them change places.", "The Born charges, as means over directions and each element's atoms, are 2.61 for Ni, 5.42 for V and −2.29 for O. A line's dipole needn't follow from the mean Born charges, since their principal values run from 4.54 to 7.12 for V and from −8.24 to −0.62 for O.", "The remaining notes are on the crystal's structure and ground state.", "The crystal lies 51 meV per atom above another structure of this formula, a measured one (COD 9007601) in space group P2_1/c."]}, "run_times": {"this_property": ["r²SCAN+U finite-difference Γ-point phonons with their ground state (22 atoms, 75 k-points, spin-polarised): 7.2 min on 16 vCPUs (AMD EPYC).", "r²SCAN+U single point with Berry-phase polarisation, 21 runs (22 atoms, 108 k-points, spin-polarised): 16 to 56 s each on 16 vCPUs (AMD EPYC), summing to 14 min.", "HSE06 single point (22 atoms, 18 k-points, spin-polarised): 24 s on 16 vCPUs (AMD EPYC).", "HSE06 DFPT permittivity and Born charges with their ground state (22 atoms, 18 k-points, further k-points of its own for the field's response, spin-polarised): 4.4 min on 32 vCPUs (AMD EPYC).", "Together these used 8.2 vCPU-hours."]}}